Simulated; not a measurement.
{"material": "P4/mmm CoPt(100) on Fm-3m Cu(100)", "family": "joints between two conductors", "design": {"substrate": "Cu", "film": "CoPt", "fit": 1}, "method": "One abrupt interface between two stoichiometric slabs in vacuum, at 0 K, with the film strained to the substrate. Indices are on the axes of each space group's standard setting. Each crystal was relaxed beforehand in r²SCAN+rVV10 in VASP. The learned potential PET-MAD ranked its faces and endings, and with D3 chose the arrangement, and but for magnetic metals and some other magnets set the film's thinning and inner displacements and each slab's far face, which DFT holds as they are. r²SCAN+rVV10 in our DFT code (PAW, 480 eV, dipole correction) relaxed up to 6 Å on each side of the interface, and the same atoms of each slab alone, for up to three pairs of endings. The values are those of the pair with the highest work of separation less the cost of its two cuts, which is the potential's less what the bare slabs gain in DFT.", "check_against_measurements": {"summary": "The works were compared with published values for 30 pairs. The 6 pairs of solid elements, whose values rest on estimated surface energies, were 0.27 J/m² off (root mean square), but the 24 of a metal on a carbide, nitride or boride, mostly measured as liquid drops and then raised by 28% (the median by which the solid metals' calculated surface energies exceed their liquids' measured surface tensions), were 1.3 J/m² too high on average, and their differences hardly beat predicting none (1.15 against 1.26 J/m²). The work functions of 41 faces, nearly all of elements, were 0.31 eV off, and 0.11 eV too low on average. Works between other compounds, and the distance, are unchecked. About a fifth of the library was added after this comparison: most of its magnets, ordered alloys and semimetals, every crystal of over 24 atoms, and those with Pr, Nd or a noble gas.", "properties": {"work of separation": {"bar": "missed, with an error in a change of 1.18 J/m², against a bar of 0.45 and 1.44 for predicting no change", "least_change_taken_as_resolved": "1.45 J/m²"}, "contact potential": {"bar": "missed, with an error in a change of 0.41 eV, against a bar of 0.30 and 0.82 for predicting no change", "least_change_taken_as_resolved": "0.45 eV"}}}, "warnings": ["Nothing tests how far the two crystals would react in time, or whether this interface could be grown. Other faces, endings or oxygen contents can give very different values."], "substrate": {"formula": "Cu", "space_group": "Fm-3m", "lattice_lengths_A": [3.569, 3.569, 3.569], "face": "(100)", "cells_in_the_ending": 1, "outer_planes_before_relaxing": "Cu, Cu at 1.8 Å", "bare_work_function_eV": 4.65}, "film": {"formula": "CoPt", "space_group": "P4/mmm", "lattice_lengths_A": [2.672, 2.672, 3.711], "face": "(100)", "cells_in_the_ending": 1, "outer_planes_before_relaxing": "Pt, Co at 1.3 Å, Pt at 2.7 Å", "on_the_relaxed_bare_face": "each element's outermost atom lies at a depth of 0.0 Å for Pt and 1.3 Å for Co", "note": "The lattice lengths are the unstrained crystal's, and the bare levels the strained film's.", "bare_work_function_eV": 4.76}, "fit": "4 cells of CoPt(100) on 6 of Cu(100), with [001] along [001], in 38.2 Å² and 82 atoms; the film is strained by +0.2% and −3.8% in the plane and +2.0% along its normal", "values": {"work_of_separation_J_per_m2": 3.68, "shortest_distance_across_A": 2.36, "contact_potential_eV": 0.11}, "standard_errors": {}, "definitions": {"work_of_separation_J_per_m2": "The energy to part the interface into two relaxed slabs, with the film still strained.", "shortest_distance_across_A": "The shortest distance between an atom of the substrate and one of the film.", "contact_potential_eV": "The film's work function less the substrate's, on the bare faces that join."}, "search": ["the learned potential PET-MAD, with D3's dispersion, relaxed 32 placings of 2 pairs of endings, and has a work of separation of 4.08 J/m² for this one", "CoPt ends, before relaxing and in one cell of its face, in Pt, Co at 1.3 Å, Pt at 2.7 Å", "CoPt's (100) is (110) on the fcc-like axes that are often used for it", "the potential has no spin, and was given Ni in place of Co", "in the search, ferromagnetic CoPt kept its bulk's structure throughout"], "other_endings": ["in the same DFT with CoPt ending in Co, Pt at 1.3 Å, Co at 2.7 Å, which ranks 0.56 J/m² behind: contact potential −0.30 eV and work of separation 2.96 J/m², with a bare work function of 4.36 eV for CoPt and Co–Cu nearest across (its joined cell's furthest atom, of Cu, moved 0.29 Å)"], "bonding": "shortest distance across 2.36 Å (Pt–Cu, the film's atom first); contacts within 1.17 times their covalent radii and 0.7 Å of both atoms' shortest: Pt–Cu 34.0 per nm² at 2.36–3.01 Å", "structure": {"cell_A": [[2.524, 2.524, 0.0], [-7.572, 7.572, 0.0], [0.0, 0.0, 38.4]], "symbols": "Cu Cu Cu Cu Cu Cu Cu Cu Cu Cu Cu Cu Cu Cu Cu Cu Cu Cu Cu Cu Cu Cu Cu Cu Cu Cu Cu Cu Cu Cu Cu Cu Cu Cu Cu Cu Cu Cu Cu Cu Cu Cu Co Pt Co Pt Co Pt Co Pt Co Pt Co Pt Co Pt Co Pt Co Pt Co Pt Co Pt Co Pt Co Pt Co Pt Co Pt Co Pt Co Pt Co Pt Co Pt Co Pt", "substrate_atoms": 42, "positions_from_the_learned_potential_A": [[-2.52, 7.57, 6.78], [-3.79, 6.31, 8.5], [-5.05, 5.05, 10.28], [-3.79, 6.31, 12.03], [-2.52, 7.57, 13.8], [-3.79, 6.31, 15.49], [-2.54, 7.58, 17.02], [-5.05, 7.57, 6.78], [-3.79, 8.83, 8.5], [-5.05, 7.57, 10.28], [-6.31, 6.31, 12.03], [-5.05, 7.58, 13.78], [-3.84, 8.88, 15.56], [-5.01, 7.53, 17.62], [0.0, 5.05, 6.78], [-1.26, 3.78, 8.5], [-2.52, 2.52, 10.28], [-1.26, 3.79, 12.03], [-2.53, 2.53, 13.78], [-1.26, 3.78, 15.55], [0.08, 4.97, 17.19], [-2.52, 5.05, 6.78], [-1.26, 6.31, 8.5], [-2.52, 5.05, 10.28], [-1.26, 6.31, 12.03], [-2.52, 5.04, 13.79], [-3.74, 3.74, 15.58], [-2.59, 5.11, 17.68], [-5.05, 10.09, 6.78], [-6.31, 8.83, 8.5], [0.0, 0.0, 10.28], [1.26, 1.26, 12.03], [-5.05, 10.09, 13.77], [1.26, 1.26, 15.55], [2.45, 2.59, 17.21], [0.0, 2.52, 6.78], [1.26, 3.78, 8.5], [0.0, 2.52, 10.28], [-1.26, 1.26, 12.03], [-0.0, 2.52, 13.77], [1.27, 3.78, 15.49], [0.0, 2.52, 17.46], [-4.69, 7.21, 31.62], [-4.38, 9.42, 30.26], [-4.69, 7.21, 28.89], [-4.38, 9.42, 27.53], [-4.69, 7.21, 26.17], [-4.38, 9.42, 24.81], [-4.69, 7.21, 23.44], [-4.38, 9.42, 22.08], [-4.69, 7.21, 20.72], [-4.38, 9.42, 19.36], [0.99, 1.53, 31.62], [1.3, 3.74, 30.26], [0.99, 1.53, 28.89], [1.3, 3.74, 27.53], [0.99, 1.53, 26.17], [1.3, 3.74, 24.81], [0.99, 1.53, 23.44], [1.3, 3.74, 22.08], [0.99, 1.53, 20.72], [1.3, 3.74, 19.36], [-0.91, 3.43, 31.62], [-0.59, 5.64, 30.26], [-0.91, 3.43, 28.89], [-0.59, 5.64, 27.53], [-0.91, 3.43, 26.17], [-0.59, 5.64, 24.81], [-0.91, 3.43, 23.44], [-0.59, 5.64, 22.08], [-0.91, 3.43, 20.72], [-0.59, 5.64, 19.36], [-2.8, 5.32, 31.62], [-2.48, 7.53, 30.26], [-2.8, 5.32, 28.89], [-2.48, 7.53, 27.53], [-2.8, 5.32, 26.17], [-2.48, 7.53, 24.81], [-2.8, 5.32, 23.44], [-2.48, 7.53, 22.08], [-2.8, 5.32, 20.72], [-2.48, 7.53, 19.36]], "relaxed_positions_A": [[-2.52, 7.57, 6.78], [-3.79, 6.31, 8.5], [-5.05, 5.05, 10.28], [-3.79, 6.31, 12.03], [-2.52, 7.57, 13.8], [-3.79, 6.31, 15.51], [-2.54, 7.58, 17.07], [-5.05, 7.57, 6.78], [-3.79, 8.83, 8.5], [-5.05, 7.57, 10.28], [-6.31, 6.31, 12.03], [-5.05, 7.57, 13.78], [-3.82, 8.87, 15.56], [-5.02, 7.54, 17.59], [0.0, 5.05, 6.78], [-1.26, 3.78, 8.5], [-2.52, 2.52, 10.28], [-1.26, 3.79, 12.03], [-2.53, 2.53, 13.79], [-1.27, 3.79, 15.56], [0.05, 5.0, 17.21], [-2.52, 5.05, 6.78], [-1.26, 6.31, 8.5], [-2.52, 5.05, 10.28], [-1.26, 6.31, 12.03], [-2.52, 5.04, 13.79], [-3.76, 3.76, 15.58], [-2.57, 5.09, 17.66], [-5.05, 10.09, 6.78], [-6.31, 8.83, 8.5], [0.0, 0.0, 10.28], [1.26, 1.26, 12.03], [-5.05, 10.1, 13.78], [1.27, 1.26, 15.56], [2.49, 2.56, 17.22], [0.0, 2.52, 6.78], [1.26, 3.78, 8.5], [0.0, 2.52, 10.28], [-1.26, 1.26, 12.03], [-0.0, 2.52, 13.78], [1.26, 3.78, 15.52], [0.0, 2.52, 17.38], [-4.69, 7.21, 31.62], [-4.37, 9.42, 30.26], [-4.69, 7.21, 28.9], [-4.37, 9.42, 27.53], [-4.69, 7.21, 26.17], [-4.37, 9.42, 24.81], [-4.69, 7.21, 23.45], [-4.38, 9.42, 22.11], [-4.69, 7.21, 20.74], [-4.35, 9.4, 19.41], [0.99, 1.53, 31.62], [1.3, 3.74, 30.26], [0.99, 1.53, 28.9], [1.3, 3.74, 27.53], [0.99, 1.53, 26.17], [1.3, 3.74, 24.81], [0.98, 1.54, 23.44], [1.3, 3.74, 22.05], [0.98, 1.54, 20.69], [1.3, 3.75, 19.27], [-0.9, 3.43, 31.62], [-0.59, 5.63, 30.26], [-0.9, 3.43, 28.9], [-0.59, 5.63, 27.53], [-0.9, 3.43, 26.17], [-0.59, 5.63, 24.81], [-0.9, 3.42, 23.44], [-0.59, 5.63, 22.12], [-0.9, 3.42, 20.71], [-0.61, 5.66, 19.43], [-2.8, 5.32, 31.62], [-2.48, 7.53, 30.26], [-2.8, 5.32, 28.9], [-2.48, 7.53, 27.53], [-2.8, 5.32, 26.17], [-2.48, 7.53, 24.81], [-2.8, 5.32, 23.45], [-2.48, 7.53, 22.13], [-2.8, 5.32, 20.73], [-2.48, 7.52, 19.42]], "largest_force_eV_per_A": 0.029}, "run_times": ["structure search with the learned potential PET-MAD and D3 (82 atoms): 83 s on 16 vCPUs (Intel Xeon).", "r²SCAN+rVV10 relaxation of a slab in our DFT code, 5 runs (40 to 82 atoms): 35 to 2,236 s each on 16 vCPUs (AMD EPYC, Intel Xeon).", "r²SCAN+rVV10 single point of a slab in our DFT code, 2 runs (82 atoms): 744 to 753 s each on 60 vCPUs (AMD EPYC).", "r²SCAN+rVV10 single point of a slab in our DFT code, 3 runs (40 to 42 atoms): 93 to 118 s each on 16 vCPUs (AMD EPYC, Intel Xeon)."]}